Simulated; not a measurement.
{"formula": "MgAl2O4", "space_group": "Cmcm", "property": "surface energy and band edges", "of": {"face": "(1 0 0)", "termination": "MgAl2O4, with MgAl2O4 at 1.39 Å beneath it as cut"}, "method": {"name": "r²SCAN on a slab, with HSE06 for the band edges that are marked so", "program": "dft", "known_error": "In our tests on ten faces, ionisation energies were on average 0.4 eV off in HSE06 and 0.8 in r²SCAN, and up to 1.1 and 1.7 too low (MgO), and seven faces' affinities 0.3 and 0.4 eV off on average, and up to 0.9 and 1.2; the surface energy is untested."}, "notes": ["The band edges are the crystal's own, and leave out the face's states in the gap.", "The cut breaks 18.6 Al–O (1.89 to 1.98 Å) and 14.0 Mg–O (2.02 to 2.20 Å) bonds per nm², for the two new faces together.", "The slab is bare and stoichiometric. A learned potential (PET-OMat) chose its cut and starting positions, from which r²SCAN relaxed it, with its middle held. A reconstruction may have been missed.", "The remaining notes are on the crystal's structure and ground state.", "The gap in r²SCAN is typically 20 to 30% too narrow, by our tests."], "caution": "Some of these results are doubtful; see the notes after them.", "structure": {"cell": {"a": 2.775, "b": 9.17, "c": 9.372}, "sites": [["Mg", "4c", 0, 0.1113, 0.25], ["Al", "8f", 0, 0.3656, 0.0731], ["O", "4a", 0, 0, 0], ["O", "4c", 0, 0.4518, 0.25], ["O", "8f", 0, 0.2699, 0.6101]], "relaxed_in": "r²SCAN", "starting_structure": "a calculated one from the Open Quantum Materials Database", "slab": {"atoms": 168, "thickness_A": 16.7, "surface_cell": {"a": 9.17, "b": 9.37, "gamma": 90.0}}}, "values": {"surface_energy_J_per_m2": 2.49, "ionisation_energy_eV": 6.57, "electron_affinity_eV": 0.4, "ionisation_energy_hse06_eV": 7.34, "electron_affinity_hse06_eV": 0.22, "gap_at_face_eV": 3.55, "filled_surface_states_above_valence_top_eV": 0.14, "empty_surface_states_below_conduction_bottom_eV": 2.47, "tensile_surface_stress_averaged_over_directions_N_per_m": 0.3, "outer_atoms_move_out_from_slab_middle_A": {"Mg": -0.1, "Al": -0.2, "O": {"least": -0.11, "greatest": 0.53}}}, "measured": ["Measured on MgAl2O4 (spinel, Fd-3m): mean surface energy 1.8 J/m² (surface enthalpy, derived indirectly, oxide melt solution calorimetry).", "Measured on MgAl2O4 (spinel, Fd-3m): mean surface energy 1.8 J/m² (surface enthalpy, average over faces, derived indirectly, oxide melt solution calorimetry)."], "ground_state": {"method": "r²SCAN", "program": "dft", "energy_above_hull_meV_per_atom": 97, "magnetic_order": "none"}, "notes_on_the_results": {"notes": ["Relaxing moves O atoms by up to 1.0 Å, so the values are of a face that has rearranged, and may no longer end as it was cut.", "The gap is wider than any in our tests, so the band edges may be off by more than in those.", "The surface stress isn't converged with thickness: a thinner slab gives -0.1 N/m.", "The remaining notes are on the crystal's structure and ground state.", "The crystal lies 97 meV per atom above another structure of this formula, a measured one (COD 9005807) in space group Fd-3m."]}, "run_times": {"this_property": ["The learned potential PET-OMat, first guess at the structure, which DFT may not use (14 atoms): 12 s on 4 vCPUs (AMD EPYC).", "The learned potential PET-OMat, screening and relaxations of candidate slabs, 3 runs (at most 128 atoms): from 66 s (1 face) to 9.2 min (13 faces) on 16 vCPUs (AMD EPYC), summing to 12 min.", "r²SCAN relaxation in a fixed cell, 8 runs (cell with vacuum): from 11 s (28 atoms, 36 k-points, 6 steps) to 79 s (168 atoms, 4 k-points, 6 steps) on 16 vCPUs, summing to 4.3 min.", "r²SCAN single point, 11 runs (cell with vacuum): from 10 s (56 atoms, 9 k-points) to 46 s (168 atoms, 9 k-points) on 16 vCPUs (AMD EPYC), summing to 4.4 min.", "r²SCAN single point, 6 runs: from 7 s (14 atoms, 144 k-points) to 28 s (70 atoms, 4 k-points, cell with vacuum) on 4 vCPUs (AMD EPYC), summing to 79 s.", "r²SCAN single point with band energies, 4 runs (cell with vacuum): from 47 s (42 atoms, 64 k-points, bands at 59 k-points) to 85 s (168 atoms, 9 k-points, bands at 12 k-points) on 16 vCPUs (AMD EPYC), summing to 4.1 min.", "r²SCAN single point with band energies, 2 runs (14 atoms, bands at 1 k-point): 6 s (40 k-points) and 7 s (96 k-points) on 4 vCPUs (AMD EPYC).", "HSE06 single point with band energies (14 atoms, 40 k-points, bands at 3 k-points): 10 s on 16 vCPUs (AMD EPYC).", "HSE06 single point, 4 runs (cell with vacuum): from 94 s (28 atoms, 15 k-points) to 55 min (112 atoms, 4 k-points) on 16 vCPUs (AMD EPYC), summing to 70 min.", "Together these used 25 vCPU-hours.", "These runs were for 4 cuts of its faces together."]}}